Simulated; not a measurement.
{"formula": "Cu6GeWSe8", "space_group": "P6_3mc", "property": "relaxed structure and formation energy", "method": {"name": "r²SCAN", "program": "dft", "known_error": "On compounds other than oxides and halides in our tests, it missed measured formation enthalpies by 0.06 eV per atom and volumes by 1.6% on average. Its competing phases and elements may have used any of our builds. Put on one zero, their energies agreed within 0.13 meV per atom in nine of ten, but about one magnetic run in fifty ended in another state."}, "notes": ["A learned potential took the relaxation's first steps, and DFT finished it. No distortion of lower symmetry was looked for, except any that an order of spins or orbitals brings, so the crystal may be unstable against one.", "The values with spin–orbit coupling rest on a further run, with no atom moved. All the others leave it out.", "The hull is built from a list of measured and predicted phases of these elements, in the same method. Most of those were relaxed by a learned potential and then loosely by DFT, which in a few left the potential's cell as it was.", "In our tests the cohesive energies of 22 transition metals missed by 0.4 eV per atom on average, and a compound carries its elements' errors in proportion.", "A label such as Cu1 counts that element's sites, in the structure's order.", "Our list of phases has no other structure of this formula, so none was compared.", "r²SCAN puts Cu's and Ag's filled d levels too high, so such a compound's gap is typically 0.6 to 1.1 eV too narrow, and can close."], "caution": "Some of these results are doubtful; see the notes after them.", "structure": {"cell": {"a": 7.874, "c": 12.922}, "sites": [["Cu", "6c", 0.165, 0.835, 0], ["Cu", "6c", 0.5002, 0.4998, 0.254], ["Ge", "2a", 0, 0, 0.25], ["W", "2b", "1/3", "2/3", 0.879], ["Se", "2a", 0, 0, 0.4355], ["Se", "2b", "1/3", "2/3", 0.6937], ["Se", "6c", 0.167, 0.833, 0.1874], ["Se", "6c", 0.4992, 0.5008, 0.9399]], "relaxed_in": "r²SCAN", "before_relaxation": {"source": "a guess, made by putting other elements into another crystal's structure, and relaxing or resizing it with learned potentials", "space_group": "P6_3mc", "cell": {"a": 7.872, "c": 12.94}, "sites": [["Cu", "6c", 0.165, 0.835, 0], ["Cu", "6c", 0.4997, 0.5003, 0.2539], ["Ge", "2a", 0, 0, 0.2499], ["W", "2b", "1/3", "2/3", 0.8785], ["Se", "2a", 0, 0, 0.4355], ["Se", "2b", "1/3", "2/3", 0.6938], ["Se", "6c", 0.1675, 0.8325, 0.1872], ["Se", "6c", 0.4993, 0.5007, 0.9397]]}}, "values": {"formation_energy_eV_per_atom": -0.355, "energy_above_hull_meV_per_atom": 0, "cohesive_energy_eV_per_atom": 3.82, "band_gap_eV": 0.64, "density_g_per_cm3": 6.08, "volume_Å3_per_atom": 21.68, "magnetic_order": "none", "formation_energy_with_spin_orbit_eV_per_atom": -0.35, "band_gap_with_spin_orbit_eV": 0.61, "dimensions_of_bonding": 3, "is_polar": true, "nearest_neighbours_Å": {"Cu–Se": 2.4, "Ge–Se": 2.4, "W–Se": 2.4}, "neighbours": {"Cu1 and Cu2": "4 Se at 2.40 to 2.43 Å and 1 W at 2.78 to 2.79 Å [CuSe₄ tetrahedron]", "Ge": "4 Se (1 at 2.40 and 3 at 2.42 Å) [GeSe₄ tetrahedron]", "W": "4 Se at 2.40 Å and 6 Cu (3 at 2.78 and 3 at 2.79 Å) [WSe₄ tetrahedron]", "Se1 and Se3": "1 Ge at 2.40 to 2.42 Å and 3 Cu at 2.40 to 2.43 Å", "Se2 and Se4": "1 W at 2.40 Å and 3 Cu at 2.40 to 2.41 Å"}, "shortest_distances_of_other_pairs_Å": {"Cu–Cu": 3.9, "Cu–Ge": 3.94}, "lowest_mixture_of_other_formulas": [{"formula": "Cu3GeSe4", "space_group": "I-42m", "share_of_atoms": 0.5, "formation_energy_eV_per_atom": -0.312, "structure_is_from": "OQMD"}, {"formula": "Cu2WSe4", "space_group": "I-42m", "share_of_atoms": 0.438, "formation_energy_eV_per_atom": -0.403, "structure_is_from": "the Materials Project"}, {"formula": "Cu", "share_of_atoms": 0.062}], "energy_above_that_mixture_meV_per_atom": -22}, "measured": ["Measured on Cu6GeWSe8 (hexagonal): band gap 1.59 eV (polycrystal).", "Measured on Cu6GeWSe8 (cubic): density 6.104 g/cm³ (calculated from X-ray cell).", "Measured on Cu6GeWSe8 (hexagonal): density 6.087 g/cm³ (polycrystal, calculated from lattice parameters)."], "notes_on_the_results": {"notes": ["Through its 4 Se, each Cu shares an edge with 1 W, and corners with 8 Cu (Cu–Se–Cu 108 to 111°) and 2 Ge. Through its 4 Se, Ge shares corners with 12 Cu. Through its 4 Se, W shares edges with 6 Cu.", "The formation energy is relative to fcc Cu, diamond Ge, bcc W and trigonal Se.", "The relaxed crystal is itself among the listed phases, one built by analogy with a form of Cu₆GeWS₈.", "No moments survive from a start with parallel spins.", "Whether the band gap is direct is left open, since the calculated cell is nearly 4 copies of a smaller one, whose bands it folds together."]}, "run_times": {"relaxation_and_ground_state": ["The learned potential PET-MAD, first guess at the structure, which DFT may not use (32 atoms): 17 s on 4 vCPUs (AMD EPYC).", "r²SCAN single point, 2 runs (32 atoms): 53 s (32 k-points) and 91 s (18 k-points, spin-polarised) on 4 vCPUs (Intel Xeon).", "r²SCAN single point, 2 runs (32 atoms): 12 s (75 k-points) and 26 s (144 k-points) on 16 vCPUs (AMD EPYC).", "r²SCAN relaxation (32 atoms, 48 k-points, 5 steps): 16 s on 16 vCPUs (AMD EPYC).", "r²SCAN single point with band energies, 2 runs (32 atoms, 48 k-points): 42 s (bands at 48 k-points) and 82 s (bands at 3 k-points) on 16 vCPUs.", "r²SCAN+SOC single point with band energies (32 atoms, 32 k-points, bands at 8 k-points): 97 s on 16 vCPUs (Intel Xeon).", "Together these used 84 vCPU-minutes."]}}